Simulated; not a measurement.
{"material": "TaN on CdTe(110)", "family": "semiconductors under one contact", "design": {"semiconductor": "CdTe", "face": "(110)", "contact": "TaN"}, "name": "TaN on CdTe(110)", "semiconductor": "CdTe", "semiconductor_face": "(110)", "contact": "TaN", "contact_structure": "rock salt", "contact_space_group": "Fm-3m", "spin": "none, so any magnetic order is left out", "terminating_element": null, "segregated_element": null, "method": "Periodic cells of alternating semiconductor and contact, each with two interfaces and its own orientation of the contact, which takes the strain. The learned potential PET-MAD chose each cell's endings and arrangement. Our DFT code then relaxed all but the semiconductor's middle in r²SCAN (PAW, 480 eV). A barrier joins r²SCAN's Fermi level to the bulk's HSE06 band edges through the electrostatic potential in that middle, with spin–orbit coupling in the valence edge. It and the interface energy are means of the cell's two interfaces. The interface energy is against the bulk semiconductor and a bulk supercell of the strained contact that is free to distort, at the chemical potentials given, which are in the middle of any range that is left free, and against the pure element for any added atoms. That supercell has the area in which the cell was searched, and is at least 8 Å thick. The interface energy with no reservoir has each cell at the potentials that favour it least, of those that the two crystals allow. A relaxation has settled once its forces are under 0.12 eV/Å and the next step promises under 0.03 eV, or once they are under 0.35 eV/Å and two steps have gained under 0.03 eV.", "check_against_measurements": {"summary": "The calculated electron barriers were compared with 84 published values, for cleanly laid metals and a few silicides on 16 semiconductors, and their difference between two semiconductors under one contact was 0.42 eV off (root mean square), or 0.38 eV without two partly finished cases. Diamond, SiC, GaN and ZnO were then set aside, as their barriers had been 0.6 to 1.2 eV off in separate checks of changing the contact, and on the other eleven it was 0.30 eV off, against 0.58 eV for predicting none, with barriers that were 0.16 eV too low on average, and nearly 0.4 eV on ZnS, ZnTe and CdTe. The difference between two contacts on one III–V crystal was worse than predicting none, and so was that between two nitrides or other such compounds on Si or Ge. On Ge, counting a later comparison, six of the seven contacts that were calculated under 0.35 eV measure 0.49 to 0.60. The ordered alloys, InAs, GaSb, AlSb, AlP, BP, BAs, BeTe, CdSe, the polar faces of CdS, compound contacts on any of these but Si and Ge, hole barriers, interface energies and the effect of changing the face are unchecked.", "properties": {"electron barrier": {"bar": "missed, with an error in a change of 0.42 eV, against a bar of 0.40 and 1.50 for predicting no change, once two partly finished cases are counted", "least_change_taken_as_resolved": "0.45 eV"}}, "failed": {"a barrier's change between two contacts on one III–V crystal": "an error in a change of 0.22 eV, against a bar of 0.40 and 0.17 for predicting no change", "a barrier's change between two nitrides or other such compounds on Si or Ge": "an error in a change of 0.36 eV, against a bar of 0.40 and 0.26 for predicting no change"}}, "notes": ["every interface is clean and at 0 K; the search lets the outer 3 to 4 Å of each crystal mix, which for a reactive metal can take up most or all of the contact, as that may be only 11 Å thick", "the search is short and can miss the lowest arrangement, and the barriers have no image lowering or band bending", "the k-mesh is shifted to leave out the zone's centre, so states at a band's very edge aren't sampled; a negative barrier means that the Fermi level lies in the band, and its size is rough", "VASP supplied the band edges' small steps from the k-mesh to the true extrema, and the spin–orbit shift"], "caution": "Some of these results are doubtful; see the notes after them.", "electron_barrier_eV": -0.54, "hole_barrier_eV": 1.78, "hse06_band_gap_eV": 1.24, "interface_energy_J_per_m2": 0.44, "interface_energy_with_no_reservoir_J_per_m2": 1.24, "values_are": "means over the cells", "cells_without_a_result": 0, "barrier_standard_error_eV": 0.1, "barrier_standard_error_is": "from the 0.14 eV by which such a contact's cells usually scatter", "chemical_potentials_against_the_elements_eV": {"Cd": -0.57, "Te": -0.57, "Ta": -0.96, "N": -0.96}, "cells": [{"contact_face": "(111)", "contact_strains_percent": [2.8, -3.6], "area_angstrom2": 91.3, "formula": "Cd36N66Ta56Te36", "electron_barrier_eV": -0.56, "hole_barrier_eV": 1.81, "interface_energy_J_per_m2": 0.33, "k_mesh": [4, 2, 1], "largest_force_eV_per_angstrom": 0.101, "relaxation_settled": true, "thickest_mixed_layer_angstrom": 0.0, "contact_atoms": 122, "contact_atoms_over_3.6_angstrom_from_the_semiconductors": 116, "structure_from_the_learned_potential": {"lattice_angstrom": [[4.639, 6.561, 0.0], [-9.278, 6.561, 0.0], [-4.345, 0.372, 44.941]], "species": ["N", "N", "N", "N", "N", "N", "N", "N", "N", "N", "N", "Ta", "Ta", "Ta", "Ta", "Ta", "Ta", "Ta", "Ta", "Ta", "Ta", "Ta", "N", "N", "N", "N", "N", "N", "N", "N", "N", "N", "N", "Ta", "Te", "Te", "Te", "Cd", "Cd", "Cd", "Cd", "Cd", "Te", "Te", "Cd", "Te", "Te", "Te", "Te", "Cd", "Cd", "Cd", "Te", "Te", "Te", "Cd", "Cd", "Cd", "Te", "Te", "Te", "Cd", "Cd", "Cd", "Te", "Te", "Te", "Cd", "Cd", "Cd", "Te", "Te", "Te", "Cd", "Cd", "Cd", "Te", "Te", "Te", "Cd", "Cd", "Cd", "Te", "Te", "Te", "Cd", "Cd", "Cd", "Te", "Te", "Te", "Cd", "Cd", "Cd", "Cd", "Te", "Te", "Te", "Cd", "Cd", "Cd", "Cd", "Cd", "Te", "Te", "Te", "Ta", "N", "N", "N", "N", "N", "N", "N", "N", "N", "N", "N", "Ta", "Ta", "Ta", "Ta", "Ta", "Ta", "Ta", "Ta", "Ta", "Ta", "N", "N", "N", "N", "N", "N", "N", "N", "N", "N", "N", "Ta", "Ta", "Ta", "Ta", "Ta", "Ta", "Ta", "Ta", "Ta", "Ta", "Ta", "N", "N", "N", "N", "N", "N", "N", "N", "N", "N", "N", "Ta", "Ta", "Ta", "Ta", "Ta", "Ta", "Ta", "Ta", "Ta", "Ta", "Ta", "N", "N", "N", "N", "N", "N", "N", "N", "N", "N", "N", "Ta", "Ta", "Ta", "Ta", "Ta", "Ta", "Ta", "Ta", "Ta", "Ta", "Ta"], "cartesian_positions_angstrom": [[-1.526, 2.671, -19.869], [-5.049, 6.752, -19.825], [0.771, 4.492, -19.887], [-8.161, 8.03, -19.862], [-5.478, 9.946, -19.729], [-3.079, 11.607, -19.902], [-2.708, 8.624, -19.89], [-2.08, 5.715, -19.754], [3.409, 6.244, -19.712], [-4.814, 3.858, -19.825], [0.258, 7.436, -19.837], [0.183, 2.876, -18.476], [-2.862, 4.04, -18.644], [2.167, 7.668, -18.621], [-8.752, 6.586, -18.342], [-6.19, 8.25, -18.59], [-5.7, 5.276, -18.345], [-0.285, 5.773, -18.334], [-0.544, 8.838, -18.35], [-3.652, 10.069, -18.352], [-3.177, 7.047, -18.369], [2.724, 4.712, -18.297], [1.941, 3.062, -17.565], [-6.928, 6.628, -17.553], [-4.392, 8.424, -17.581], [-1.867, 10.194, -17.542], [1.48, 6.019, -17.497], [-3.982, 5.472, -17.488], [-4.789, 11.425, -17.426], [-1.432, 7.23, -17.492], [-1.066, 4.215, -17.278], [-0.637, 1.273, -17.254], [1.07, 9.034, -17.221], [-1.791, 2.595, -16.375], [-6.984, 8.381, -14.194], [-2.38, 8.462, -14.199], [2.34, 8.138, -13.777], [-4.652, 7.075, -13.424], [-0.284, 6.969, -13.368], [0.242, 0.314, -13.251], [-6.964, 9.746, -11.746], [-2.32, 9.769, -11.706], [-4.687, 4.957, -11.609], [0.039, 4.928, -11.551], [-2.333, 3.422, -11.499], [-4.654, 11.393, -11.461], [-6.977, 8.22, -9.332], [-2.321, 8.208, -9.325], [-2.324, 1.662, -9.283], [-4.654, 6.58, -9.237], [-0.003, 0.015, -9.173], [-0.003, 6.587, -9.189], [-4.651, 4.92, -6.966], [-4.642, 11.451, -6.934], [0.001, 4.902, -6.947], [-2.314, 9.821, -6.96], [-6.962, 9.819, -6.958], [-2.332, 3.288, -6.931], [-2.32, 8.201, -4.639], [-6.959, 8.201, -4.639], [-2.32, 1.64, -4.639], [-4.639, 6.561, -4.639], [-9.278, 6.561, -4.639], [0.0, 6.561, -4.639], [-4.639, 4.92, -2.32], [-4.639, 11.481, -2.32], [0.0, 4.92, -2.32], [-2.32, 9.841, -2.32], [-6.959, 9.841, -2.32], [-2.32, 3.28, -2.32], [-2.32, 8.201, 0.0], [-6.959, 8.201, 0.0], [-2.32, 1.64, 0.0], [-4.639, 6.561, 0.0], [-9.278, 6.561, 0.0], [0.0, 6.561, 0.0], [-4.639, 4.92, 2.32], [-4.639, 11.481, 2.32], [0.0, 4.92, 2.32], [-2.32, 9.841, 2.32], [-6.959, 9.841, 2.32], [-2.32, 3.28, 2.32], [-2.32, 8.201, 4.639], [-6.959, 8.201, 4.639], [-2.32, 1.64, 4.639], [-4.639, 6.561, 4.639], [-9.278, 6.561, 4.639], [0.0, 6.561, 4.639], [-4.643, 4.952, 7.009], [-4.633, 11.519, 7.002], [0.002, 4.934, 7.0], [-2.318, 9.873, 6.89], [-6.934, 9.87, 6.894], [-2.334, 3.32, 6.884], [-0.02, 6.717, 9.197], [-6.956, 8.192, 9.224], [-2.278, 1.635, 9.225], [-2.373, 8.228, 9.247], [-4.658, 6.512, 9.395], [-4.609, 13.067, 9.391], [-2.293, 10.358, 11.015], [-6.725, 10.236, 11.045], [-2.548, 3.699, 11.02], [-0.001, 4.92, 11.557], [-4.674, 5.155, 11.855], [-4.577, 11.703, 11.832], [-0.103, 5.315, 14.335], [0.675, 6.922, 15.034], [-1.876, 5.141, 15.038], [1.031, 3.944, 15.017], [-7.782, 7.472, 15.115], [-2.253, 8.152, 15.167], [3.503, 5.689, 15.061], [-5.292, 9.296, 15.11], [-2.691, 11.07, 15.153], [-1.483, 2.136, 15.193], [-4.35, 3.314, 15.242], [-4.805, 6.309, 15.262], [-3.584, 9.429, 15.97], [-8.683, 5.877, 15.851], [-6.083, 7.651, 16.005], [-5.564, 4.688, 15.986], [-0.557, 8.228, 16.07], [2.449, 7.103, 16.069], [0.334, 2.344, 16.288], [-2.956, 6.504, 16.317], [2.682, 4.072, 16.093], [-2.512, 3.563, 16.088], [-0.311, 0.581, 17.326], [-4.489, 10.89, 17.361], [-1.41, 9.68, 17.556], [-6.916, 9.026, 17.493], [1.476, 8.454, 17.564], [-6.489, 6.074, 17.539], [-4.143, 7.937, 17.415], [-3.669, 4.842, 17.506], [-0.83, 3.702, 17.482], [-1.076, 6.723, 17.444], [1.947, 5.485, 17.548], [-2.342, 8.027, 18.711], [-2.738, 11.013, 18.711], [3.786, 5.688, 18.792], [0.654, 6.759, 18.679], [-4.627, 6.309, 18.799], [-7.834, 7.47, 18.674], [-1.239, 1.979, 18.759], [-4.246, 3.327, 18.873], [-5.029, 9.284, 18.781], [1.027, 3.817, 18.603], [-1.802, 5.141, 18.674], [-2.776, 6.454, 20.169], [-3.194, 9.456, 20.135], [2.869, 4.018, 19.858], [0.09, 5.235, 20.095], [-5.58, 4.737, 19.96], [-8.204, 5.862, 20.108], [2.419, 7.026, 19.994], [-0.48, 8.195, 19.9], [-5.984, 7.662, 19.895], [0.544, 2.328, 20.158], [-2.293, 3.452, 20.026], [-1.328, 9.634, 21.332], [-6.44, 6.135, 21.42], [-0.298, 0.592, 21.168], [1.314, 8.48, 21.229], [-4.106, 7.842, 21.212], [-6.833, 9.043, 21.371], [-0.607, 3.709, 21.444], [-3.674, 4.777, 21.194], [-4.544, 10.811, 21.219], [2.085, 5.376, 21.335], [-0.967, 6.696, 21.42], [-2.298, 8.099, 22.49], [-2.653, 10.977, 22.437], [3.85, 5.664, 22.702], [0.965, 6.791, 22.568], [-4.505, 6.249, 22.63], [-7.838, 7.462, 22.542], [-1.427, 2.0, 22.392], [-4.187, 3.298, 22.731], [-4.934, 9.222, 22.68], [1.192, 3.849, 22.598], [-1.922, 5.075, 22.514], [-5.466, 4.702, 23.805], [-5.9, 7.596, 23.754], [0.328, 2.279, 23.834], [-2.294, 3.415, 23.87], [-3.159, 9.466, 23.972], [2.987, 3.988, 23.746], [-0.017, 5.251, 23.801], [-2.729, 6.511, 23.906], [-8.185, 5.782, 23.896], [2.685, 7.111, 23.894], [-0.373, 8.13, 23.755]]}, "structure_relaxed_in_r2scan": {"lattice_angstrom": [[4.639, 6.561, 0.0], [-9.278, 6.561, 0.0], [-4.23, 0.388, 44.674]], "species": ["N", "N", "N", "N", "N", "N", "N", "N", "N", "N", "N", "Ta", "Ta", "Ta", "Ta", "Ta", "Ta", "Ta", "Ta", "Ta", "Ta", "Ta", "N", "N", "N", "N", "N", "N", "N", "N", "N", "N", "N", "Ta", "Te", "Te", "Te", "Cd", "Cd", "Cd", "Cd", "Cd", "Te", "Te", "Cd", "Te", "Te", "Te", "Te", "Cd", "Cd", "Cd", "Te", "Te", "Te", "Cd", "Cd", "Cd", "Te", "Te", "Te", "Cd", "Cd", "Cd", "Te", "Te", "Te", "Cd", "Cd", "Cd", "Te", "Te", "Te", "Cd", "Cd", "Cd", "Te", "Te", "Te", "Cd", "Cd", "Cd", "Te", "Te", "Te", "Cd", "Cd", "Cd", "Te", "Te", "Te", "Cd", "Cd", "Cd", "Cd", "Te", "Te", "Te", "Cd", "Cd", "Cd", "Cd", "Cd", "Te", "Te", "Te", "Ta", "N", "N", "N", "N", "N", "N", "N", "N", "N", "N", "N", "Ta", "Ta", "Ta", "Ta", "Ta", "Ta", "Ta", "Ta", "Ta", "Ta", "N", "N", "N", "N", "N", "N", "N", "N", "N", "N", "N", "Ta", "Ta", "Ta", "Ta", "Ta", "Ta", "Ta", "Ta", "Ta", "Ta", "Ta", "N", "N", "N", "N", "N", "N", "N", "N", "N", "N", "N", "Ta", "Ta", "Ta", "Ta", "Ta", "Ta", "Ta", "Ta", "Ta", "Ta", "Ta", "N", "N", "N", "N", "N", "N", "N", "N", "N", "N", "N", "Ta", "Ta", "Ta", "Ta", "Ta", "Ta", "Ta", "Ta", "Ta", "Ta", "Ta"], "cartesian_positions_angstrom": [[-1.577, 2.701, -19.745], [-5.01, 6.721, -19.63], [0.639, 4.493, -19.762], [-8.219, 8.031, -19.721], [-5.605, 9.954, -19.527], [-3.181, 11.578, -19.744], [-2.768, 8.62, -19.731], [-2.193, 5.697, -19.695], [3.316, 6.174, -19.531], [-4.972, 3.845, -19.692], [0.148, 7.414, -19.697], [0.118, 2.885, -18.326], [-2.97, 4.02, -18.553], [2.081, 7.671, -18.525], [-8.853, 6.63, -18.185], [-6.294, 8.172, -18.516], [-5.818, 5.335, -18.251], [-0.368, 5.778, -18.234], [-0.666, 8.847, -18.239], [-3.719, 10.079, -18.188], [-3.34, 7.077, -18.208], [2.675, 4.681, -18.076], [1.807, 3.078, -17.388], [-7.076, 6.559, -17.357], [-4.453, 8.439, -17.382], [-1.956, 10.179, -17.407], [1.376, 6.013, -17.377], [-4.043, 5.42, -17.382], [-4.857, 11.422, -17.252], [-1.541, 7.218, -17.408], [-1.164, 4.251, -17.198], [-0.759, 1.27, -17.15], [0.931, 9.014, -17.141], [-1.916, 2.639, -16.334], [-6.876, 8.361, -14.237], [-2.258, 8.426, -14.216], [2.439, 8.131, -13.711], [-4.546, 7.019, -13.54], [-0.135, 6.92, -13.438], [0.329, 0.258, -13.373], [-6.883, 9.693, -11.787], [-2.24, 9.72, -11.736], [-4.62, 4.948, -11.628], [0.112, 4.888, -11.554], [-2.276, 3.394, -11.503], [-4.569, 11.37, -11.501], [-6.923, 8.21, -9.323], [-2.265, 8.193, -9.31], [-2.269, 1.642, -9.26], [-4.603, 6.56, -9.279], [0.055, -0.016, -9.237], [0.05, 6.556, -9.234], [-4.62, 4.923, -6.962], [-4.614, 11.46, -6.937], [0.029, 4.905, -6.94], [-2.288, 9.821, -6.979], [-6.933, 9.818, -6.98], [-2.303, 3.283, -6.95], [-2.32, 8.201, -4.639], [-6.959, 8.201, -4.639], [-2.32, 1.64, -4.639], [-4.639, 6.561, -4.639], [-9.278, 6.561, -4.639], [0.0, 6.561, -4.639], [-4.639, 4.92, -2.32], [-4.639, 11.481, -2.32], [0.0, 4.92, -2.32], [-2.32, 9.841, -2.32], [-6.959, 9.841, -2.32], [-2.32, 3.28, -2.32], [-2.32, 8.201, 0.0], [-6.959, 8.201, 0.0], [-2.32, 1.64, 0.0], [-4.639, 6.561, 0.0], [-9.278, 6.561, 0.0], [0.0, 6.561, 0.0], [-4.639, 4.92, 2.32], [-4.639, 11.481, 2.32], [0.0, 4.92, 2.32], [-2.32, 9.841, 2.32], [-6.959, 9.841, 2.32], [-2.32, 3.28, 2.32], [-2.32, 8.201, 4.639], [-6.959, 8.201, 4.639], [-2.32, 1.64, 4.639], [-4.639, 6.561, 4.639], [-9.278, 6.561, 4.639], [0.0, 6.561, 4.639], [-4.65, 4.94, 6.989], [-4.65, 11.499, 6.975], [-0.011, 4.937, 6.988], [-2.331, 9.847, 6.947], [-6.96, 9.844, 6.946], [-2.339, 3.298, 6.931], [-0.067, 6.69, 9.244], [-6.971, 8.136, 9.227], [-2.3, 1.59, 9.224], [-2.402, 8.236, 9.299], [-4.662, 6.448, 9.431], [-4.628, 12.989, 9.417], [-2.324, 10.315, 11.193], [-6.773, 10.15, 11.12], [-2.564, 3.592, 11.116], [-0.035, 4.87, 11.502], [-4.663, 5.128, 11.9], [-4.642, 11.677, 11.868], [-0.125, 5.353, 14.274], [0.671, 6.986, 14.876], [-1.897, 5.134, 14.918], [0.999, 3.962, 14.876], [-7.75, 7.439, 14.995], [-2.224, 8.183, 15.042], [3.541, 5.701, 14.99], [-5.262, 9.349, 15.005], [-2.671, 11.114, 15.081], [-1.449, 2.138, 15.072], [-4.312, 3.339, 15.176], [-4.768, 6.351, 15.174], [-3.53, 9.435, 15.809], [-8.664, 5.921, 15.848], [-6.074, 7.704, 15.906], [-5.526, 4.73, 15.866], [-0.565, 8.252, 16.096], [2.402, 7.1, 15.838], [0.433, 2.369, 16.183], [-2.883, 6.551, 16.255], [2.645, 4.06, 15.98], [-2.483, 3.546, 15.975], [-0.364, 0.626, 17.226], [-4.362, 10.898, 17.324], [-1.476, 9.728, 17.401], [-6.816, 9.073, 17.383], [1.555, 8.442, 17.376], [-6.485, 6.119, 17.39], [-4.095, 8.054, 17.328], [-3.651, 4.861, 17.421], [-0.806, 3.678, 17.412], [-0.966, 6.596, 17.262], [1.975, 5.516, 17.433], [-2.218, 7.966, 18.535], [-2.666, 11.066, 18.65], [3.764, 5.693, 18.693], [0.638, 6.935, 18.582], [-4.604, 6.41, 18.694], [-7.788, 7.543, 18.502], [-1.213, 1.938, 18.702], [-4.236, 3.26, 18.76], [-5.061, 9.345, 18.778], [1.086, 3.819, 18.443], [-1.779, 5.186, 18.565], [-2.752, 6.439, 20.034], [-3.131, 9.46, 19.933], [2.8, 4.073, 19.851], [0.083, 5.246, 19.859], [-5.515, 4.77, 19.811], [-8.172, 5.942, 19.943], [2.414, 6.976, 19.912], [-0.558, 8.253, 19.9], [-6.018, 7.689, 19.804], [0.572, 2.38, 20.002], [-2.317, 3.479, 19.894], [-1.329, 9.742, 21.257], [-6.436, 6.148, 21.309], [-0.28, 0.665, 20.99], [1.339, 8.461, 21.086], [-4.053, 7.848, 21.018], [-6.848, 9.01, 21.303], [-0.617, 3.777, 21.303], [-3.697, 4.782, 21.078], [-4.506, 10.863, 20.998], [1.884, 5.402, 21.295], [-0.919, 6.669, 21.276], [-2.24, 8.105, 22.352], [-2.701, 11.004, 22.286], [3.815, 5.671, 22.47], [0.979, 6.856, 22.544], [-4.456, 6.316, 22.485], [-7.85, 7.429, 22.443], [-1.411, 2.025, 22.294], [-4.132, 3.24, 22.569], [-4.868, 9.268, 22.467], [1.13, 3.742, 22.492], [-1.923, 5.116, 22.397], [-5.417, 4.705, 23.559], [-5.877, 7.641, 23.55], [0.306, 2.234, 23.808], [-2.262, 3.478, 23.73], [-3.164, 9.479, 23.842], [2.985, 3.984, 23.541], [0.019, 5.234, 23.693], [-2.692, 6.553, 23.786], [-8.198, 5.722, 23.768], [2.791, 7.112, 23.838], [-0.372, 8.109, 23.655]]}}, {"contact_face": "(111)", "contact_strains_percent": [2.8, -3.6], "area_angstrom2": 91.3, "formula": "Cd39N66Ta57Te39", "electron_barrier_eV": -0.51, "hole_barrier_eV": 1.76, "interface_energy_J_per_m2": 0.55, "rough_electron_barriers_at_the_semiconductors_upper_and_lower_faces_from_the_field_in_its_middle_eV": [-0.59, -0.44], "k_mesh": [4, 2, 1], "largest_force_eV_per_angstrom": 0.116, "relaxation_settled": true, "thickest_mixed_layer_angstrom": 0.0, "contact_atoms": 123, "contact_atoms_over_3.6_angstrom_from_the_semiconductors": 116, "structure_from_the_learned_potential": {"lattice_angstrom": [[4.639, 6.561, 0.0], [-9.278, 6.561, 0.0], [0.974, 2.026, 47.222]], "species": ["N", "N", "N", "N", "N", "N", "N", "N", "N", "N", "N", "Ta", "Ta", "Ta", "Ta", "Ta", "Ta", "Ta", "Ta", "Ta", "Ta", "Ta", "N", "N", "N", "N", "N", "N", "N", "N", "N", "N", "N", "Ta", "Te", "Te", "Te", "Cd", "Cd", "Cd", "Cd", "Cd", "Te", "Te", "Cd", "Te", "Te", "Te", "Te", "Cd", "Cd", "Cd", "Te", "Te", "Te", "Cd", "Cd", "Cd", "Te", "Te", "Te", "Cd", "Cd", "Cd", "Te", "Te", "Te", "Cd", "Cd", "Cd", "Te", "Te", "Te", "Cd", "Cd", "Cd", "Te", "Te", "Te", "Cd", "Cd", "Cd", "Te", "Te", "Te", "Cd", "Cd", "Cd", "Te", "Te", "Te", "Cd", "Cd", "Cd", "Cd", "Cd", "Cd", "Te", "Te", "Te", "Te", "Te", "Cd", "Te", "Cd", "Cd", "Cd", "Cd", "Cd", "Te", "Te", "Te", "Ta", "N", "N", "N", "N", "N", "N", "N", "N", "N", "N", "N", "Ta", "Ta", "Ta", "Ta", "Ta", "Ta", "Ta", "Ta", "Ta", "Ta", "Ta", "N", "N", "N", "N", "N", "N", "N", "N", "N", "N", "N", "Ta", "Ta", "Ta", "Ta", "Ta", "Ta", "Ta", "Ta", "Ta", "Ta", "Ta", "N", "N", "N", "N", "N", "N", "N", "N", "N", "N", "N", "Ta", "Ta", "Ta", "Ta", "Ta", "Ta", "Ta", "Ta", "Ta", "Ta", "Ta", "N", "N", "N", "N", "N", "N", "N", "N", "N", "N", "N", "Ta", "Ta", "Ta", "Ta", "Ta", "Ta", "Ta", "Ta", "Ta", "Ta", "Ta"], "cartesian_positions_angstrom": [[-0.155, 1.973, -19.764], [-4.358, 6.605, -19.756], [-1.446, 7.318, -19.794], [-2.312, 4.546, -19.586], [0.633, 5.222, -19.649], [-0.656, 10.344, -19.666], [2.908, 2.548, -19.693], [1.519, 7.936, -19.707], [-3.533, 9.671, -19.689], [-7.369, 6.282, -19.557], [3.66, 5.684, -19.499], [-0.588, 3.861, -18.473], [1.496, 1.548, -18.348], [3.208, 7.482, -18.316], [-3.433, 3.247, -18.287], [-5.665, 5.747, -18.231], [-2.687, 6.241, -18.216], [2.256, 4.429, -18.301], [-4.042, 11.881, -18.081], [-4.868, 8.832, -18.172], [-1.868, 9.35, -18.186], [0.287, 6.838, -18.172], [-3.997, 5.019, -17.384], [-3.151, 8.015, -17.446], [-1.042, 5.667, -17.355], [-0.203, 8.617, -17.397], [-6.026, 7.434, -17.36], [-2.312, 11.022, -17.32], [1.909, 6.232, -17.339], [-5.245, 10.465, -17.272], [-1.866, 2.712, -17.143], [1.03, 3.3, -17.119], [4.867, 6.908, -16.974], [-0.219, 2.106, -16.14], [-7.127, 8.28, -14.083], [-2.294, 8.543, -14.151], [2.581, 8.228, -13.88], [-4.564, 7.079, -13.56], [-0.028, 7.086, -13.621], [-9.127, 6.721, -13.0], [-7.098, 9.793, -11.662], [-2.206, 9.735, -11.616], [-4.629, 4.991, -11.686], [0.048, 5.083, -11.659], [-2.244, 3.443, -11.593], [-4.645, 11.203, -11.309], [-6.991, 8.166, -9.332], [-2.284, 1.716, -9.328], [-2.278, 8.189, -9.266], [-4.621, 6.575, -9.279], [0.064, 6.608, -9.21], [-0.032, -0.011, -9.131], [-4.633, 4.933, -6.988], [-4.651, 11.427, -6.904], [0.026, 4.913, -6.971], [-2.294, 9.843, -6.933], [-6.97, 9.791, -6.968], [-2.31, 3.294, -6.931], [-2.32, 8.201, -4.639], [-6.959, 8.201, -4.639], [-2.32, 1.64, -4.639], [-4.639, 6.561, -4.639], [-9.278, 6.561, -4.639], [0.0, 6.561, -4.639], [-4.639, 4.92, -2.32], [-4.639, 11.481, -2.32], [0.0, 4.92, -2.32], [-2.32, 9.841, -2.32], [-6.959, 9.841, -2.32], [-2.32, 3.28, -2.32], [-2.32, 8.201, 0.0], [-6.959, 8.201, 0.0], [-2.32, 1.64, 0.0], [-4.639, 6.561, 0.0], [-9.278, 6.561, 0.0], [0.0, 6.561, 0.0], [-4.639, 4.92, 2.32], [-4.639, 11.481, 2.32], [0.0, 4.92, 2.32], [-2.32, 9.841, 2.32], [-6.959, 9.841, 2.32], [-2.32, 3.28, 2.32], [-2.32, 8.201, 4.639], [-6.959, 8.201, 4.639], [-2.32, 1.64, 4.639], [-4.639, 6.561, 4.639], [-9.278, 6.561, 4.639], [0.0, 6.561, 4.639], [-4.637, 4.883, 6.926], [-4.631, 11.488, 6.971], [0.018, 4.903, 6.949], [-2.328, 9.834, 6.936], [-6.935, 9.827, 6.958], [-2.301, 3.271, 6.95], [0.039, 6.582, 9.199], [-4.643, 6.56, 9.166], [0.025, 0.053, 9.222], [-2.32, 8.182, 9.27], [-2.302, 1.677, 9.328], [-6.923, 8.237, 9.345], [0.028, 4.891, 11.53], [-4.619, 4.818, 11.464], [-2.395, 9.941, 11.474], [-4.655, 11.582, 11.614], [-6.911, 9.826, 11.723], [-2.269, 3.209, 11.737], [-4.876, 6.886, 13.218], [0.316, 6.951, 13.323], [0.082, 0.579, 13.434], [-2.324, 8.113, 13.756], [-2.241, 1.89, 14.214], [-6.867, 8.459, 14.196], [-3.212, 8.606, 16.403], [-3.697, 10.378, 17.212], [-4.498, 7.455, 17.334], [-1.566, 8.045, 17.347], [-7.496, 6.833, 17.536], [3.496, 6.277, 17.571], [-5.368, 4.526, 17.603], [-6.726, 9.876, 17.611], [-3.249, 2.149, 17.676], [-0.314, 2.728, 17.666], [-2.411, 5.094, 17.614], [0.546, 5.743, 17.649], [-4.059, 11.966, 18.333], [-3.743, 3.924, 18.435], [-7.873, 8.471, 18.422], [-1.58, 1.381, 18.426], [2.211, 4.981, 18.505], [-0.767, 4.492, 18.449], [-5.714, 6.332, 18.554], [-0.021, 7.508, 18.513], [-2.028, 9.822, 18.577], [-4.967, 9.192, 18.594], [-2.866, 6.902, 18.726], [-7.1, 5.07, 19.763], [-5.366, 11.032, 19.789], [-0.336, 9.364, 19.988], [0.044, 1.112, 19.94], [-6.362, 8.191, 19.954], [1.826, 7.004, 19.945], [-1.125, 6.246, 19.842], [-4.099, 5.551, 19.906], [0.881, 4.136, 20.04], [-2.008, 3.484, 20.02], [-3.345, 8.823, 20.003], [-1.678, 8.022, 21.104], [-2.431, 5.305, 21.243], [-3.246, 2.175, 21.256], [-3.78, 10.663, 21.216], [-4.584, 7.43, 21.063], [-5.53, 4.671, 21.228], [3.544, 6.205, 21.134], [-6.658, 10.053, 21.238], [-7.532, 6.799, 21.111], [0.432, 5.954, 21.273], [-0.366, 2.865, 21.298], [-0.076, 7.817, 22.519], [-0.786, 4.62, 22.52], [-1.527, 1.409, 22.359], [-2.068, 9.81, 22.368], [-3.015, 7.072, 22.608], [-3.753, 4.009, 22.378], [-8.817, 5.883, 22.629], [-4.974, 9.21, 22.35], [-5.91, 6.506, 22.555], [2.09, 5.284, 22.482], [-7.874, 8.622, 22.332], [-3.413, 8.898, 23.821], [-4.253, 5.679, 23.747], [-0.417, 9.554, 23.831], [-5.496, 11.065, 23.644], [-6.302, 8.296, 23.837], [-7.102, 5.069, 23.695], [1.642, 7.082, 23.68], [0.929, 3.875, 23.681], [0.04, 1.159, 23.806], [-1.176, 6.412, 23.709], [-2.076, 3.241, 23.629], [-1.693, 8.155, 24.953], [-2.44, 5.082, 24.824], [-3.354, 2.234, 25.094], [-3.907, 10.764, 25.099], [-4.588, 7.476, 24.987], [-5.585, 4.764, 25.209], [3.37, 6.346, 24.88], [-6.78, 10.151, 25.164], [-7.571, 6.89, 24.888], [0.53, 5.671, 24.932], [-0.468, 2.987, 25.106], [-5.069, 9.299, 26.217], [-6.029, 6.581, 26.348], [-2.19, 9.908, 26.18], [2.126, 5.368, 26.421], [-8.015, 8.707, 26.252], [-8.908, 5.984, 26.357], [-0.041, 7.497, 26.219], [-0.903, 4.775, 26.352], [-1.58, 1.554, 26.28], [-2.916, 6.832, 26.232], [-3.809, 4.09, 26.228]]}, "structure_relaxed_in_r2scan": {"lattice_angstrom": [[4.639, 6.561, 0.0], [-9.278, 6.561, 0.0], [1.011, 2.034, 47.096]], "species": ["N", "N", "N", "N", "N", "N", "N", "N", "N", "N", "N", "Ta", "Ta", "Ta", "Ta", "Ta", "Ta", "Ta", "Ta", "Ta", "Ta", "Ta", "N", "N", "N", "N", "N", "N", "N", "N", "N", "N", "N", "Ta", "Te", "Te", "Te", "Cd", "Cd", "Cd", "Cd", "Cd", "Te", "Te", "Cd", "Te", "Te", "Te", "Te", "Cd", "Cd", "Cd", "Te", "Te", "Te", "Cd", "Cd", "Cd", "Te", "Te", "Te", "Cd", "Cd", "Cd", "Te", "Te", "Te", "Cd", "Cd", "Cd", "Te", "Te", "Te", "Cd", "Cd", "Cd", "Te", "Te", "Te", "Cd", "Cd", "Cd", "Te", "Te", "Te", "Cd", "Cd", "Cd", "Te", "Te", "Te", "Cd", "Cd", "Cd", "Cd", "Cd", "Cd", "Te", "Te", "Te", "Te", "Te", "Cd", "Te", "Cd", "Cd", "Cd", "Cd", "Cd", "Te", "Te", "Te", "Ta", "N", "N", "N", "N", "N", "N", "N", "N", "N", "N", "N", "Ta", "Ta", "Ta", "Ta", "Ta", "Ta", "Ta", "Ta", "Ta", "Ta", "Ta", "N", "N", "N", "N", "N", "N", "N", "N", "N", "N", "N", "Ta", "Ta", "Ta", "Ta", "Ta", "Ta", "Ta", "Ta", "Ta", "Ta", "Ta", "N", "N", "N", "N", "N", "N", "N", "N", "N", "N", "N", "Ta", "Ta", "Ta", "Ta", "Ta", "Ta", "Ta", "Ta", "Ta", "Ta", "Ta", "N", "N", "N", "N", "N", "N", "N", "N", "N", "N", "N", "Ta", "Ta", "Ta", "Ta", "Ta", "Ta", "Ta", "Ta", "Ta", "Ta", "Ta"], "cartesian_positions_angstrom": [[0.008, 1.986, -19.645], [-4.372, 6.807, -19.666], [-1.458, 7.498, -19.715], [-2.378, 4.692, -19.56], [0.668, 5.382, -19.57], [-0.581, 10.453, -19.639], [2.973, 2.604, -19.662], [1.545, 8.164, -19.586], [-3.467, 9.793, -19.67], [-7.321, 6.308, -19.439], [3.758, 5.785, -19.306], [-0.555, 4.026, -18.374], [1.594, 1.767, -18.225], [3.28, 7.68, -18.212], [-3.32, 3.385, -18.169], [-5.584, 5.883, -18.116], [-2.611, 6.395, -18.177], [2.326, 4.529, -18.246], [-3.985, 12.082, -17.908], [-4.806, 8.97, -18.176], [-1.81, 9.458, -18.21], [0.398, 6.992, -18.107], [-3.949, 5.162, -17.312], [-3.093, 8.136, -17.409], [-0.987, 5.82, -17.295], [-0.164, 8.757, -17.362], [-5.978, 7.554, -17.278], [-2.252, 11.12, -17.317], [1.988, 6.394, -17.255], [-5.128, 10.574, -17.218], [-1.849, 2.893, -16.982], [1.112, 3.496, -17.002], [4.936, 7.096, -16.849], [-0.167, 2.323, -16.072], [-7.154, 8.305, -14.016], [-2.363, 8.514, -14.193], [2.551, 8.24, -13.875], [-4.624, 7.018, -13.649], [-0.041, 7.055, -13.854], [-9.192, 6.706, -13.068], [-7.118, 9.825, -11.648], [-2.217, 9.672, -11.671], [-4.648, 4.959, -11.685], [0.013, 5.1, -11.717], [-2.253, 3.409, -11.621], [-4.638, 11.21, -11.314], [-6.996, 8.178, -9.3], [-2.295, 1.703, -9.305], [-2.299, 8.174, -9.26], [-4.644, 6.551, -9.322], [0.046, 6.58, -9.286], [-0.033, -0.017, -9.172], [-4.638, 4.936, -6.975], [-4.652, 11.439, -6.898], [0.015, 4.93, -6.971], [-2.302, 9.838, -6.966], [-6.978, 9.808, -6.98], [-2.315, 3.293, -6.958], [-2.32, 8.201, -4.639], [-6.959, 8.201, -4.639], [-2.32, 1.64, -4.639], [-4.639, 6.561, -4.639], [-9.278, 6.561, -4.639], [0.0, 6.561, -4.639], [-4.639, 4.92, -2.32], [-4.639, 11.481, -2.32], [0.0, 4.92, -2.32], [-2.32, 9.841, -2.32], [-6.959, 9.841, -2.32], [-2.32, 3.28, -2.32], [-2.32, 8.201, 0.0], [-6.959, 8.201, 0.0], [-2.32, 1.64, 0.0], [-4.639, 6.561, 0.0], [-9.278, 6.561, 0.0], [0.0, 6.561, 0.0], [-4.639, 4.92, 2.32], [-4.639, 11.481, 2.32], [0.0, 4.92, 2.32], [-2.32, 9.841, 2.32], [-6.959, 9.841, 2.32], [-2.32, 3.28, 2.32], [-2.32, 8.201, 4.639], [-6.959, 8.201, 4.639], [-2.32, 1.64, 4.639], [-4.639, 6.561, 4.639], [-9.278, 6.561, 4.639], [0.0, 6.561, 4.639], [-4.657, 4.888, 6.923], [-4.658, 11.484, 6.966], [-0.01, 4.908, 6.954], [-2.351, 9.831, 6.95], [-6.968, 9.821, 6.977], [-2.327, 3.26, 6.975], [-0.006, 6.539, 9.268], [-4.683, 6.537, 9.209], [-0.026, 0.01, 9.27], [-2.356, 8.168, 9.247], [-2.346, 1.653, 9.324], [-6.973, 8.21, 9.327], [-0.02, 4.856, 11.575], [-4.665, 4.798, 11.478], [-2.449, 9.917, 11.478], [-4.732, 11.539, 11.638], [-6.98, 9.745, 11.757], [-2.316, 3.142, 11.777], [-4.922, 6.828, 13.314], [0.19, 6.877, 13.476], [-0.029, 0.5, 13.543], [-2.399, 8.095, 13.695], [-2.336, 1.86, 14.259], [-6.962, 8.391, 14.217], [-3.159, 8.675, 16.377], [-3.64, 10.456, 17.139], [-4.463, 7.522, 17.252], [-1.465, 8.12, 17.202], [-7.492, 7.0, 17.516], [3.564, 6.431, 17.558], [-5.353, 4.616, 17.53], [-6.617, 9.995, 17.527], [-3.18, 2.238, 17.609], [-0.272, 2.851, 17.621], [-2.366, 5.195, 17.546], [0.604, 5.842, 17.564], [-3.992, 12.044, 18.192], [-3.747, 3.999, 18.33], [-7.826, 8.635, 18.438], [-1.53, 1.53, 18.446], [2.239, 5.113, 18.37], [-0.728, 4.603, 18.404], [-5.672, 6.476, 18.508], [-0.02, 7.632, 18.439], [-1.981, 9.854, 18.536], [-4.935, 9.242, 18.535], [-2.774, 6.966, 18.598], [-7.098, 5.225, 19.6], [-5.312, 11.245, 19.707], [-0.24, 9.413, 19.865], [0.092, 1.217, 19.939], [-6.325, 8.398, 19.938], [1.843, 7.138, 19.871], [-0.965, 6.311, 19.816], [-4.029, 5.609, 19.787], [1.021, 4.098, 19.823], [-1.916, 3.55, 19.956], [-3.359, 9.061, 19.993], [-1.662, 8.102, 20.971], [-2.401, 5.446, 21.118], [-3.181, 2.309, 21.271], [-3.669, 10.818, 21.14], [-4.597, 7.556, 20.958], [-5.55, 4.801, 21.097], [3.508, 6.328, 21.135], [-6.624, 10.25, 21.208], [-7.456, 6.914, 21.042], [0.688, 5.836, 21.181], [-0.232, 3.069, 21.27], [0.005, 7.723, 22.387], [-0.798, 4.857, 22.486], [-1.44, 1.624, 22.309], [-1.937, 9.921, 22.332], [-2.933, 7.189, 22.477], [-3.742, 4.176, 22.242], [-8.787, 6.086, 22.553], [-4.929, 9.342, 22.231], [-5.803, 6.54, 22.507], [2.214, 5.463, 22.649], [-7.79, 8.746, 22.289], [-3.36, 9.078, 23.686], [-4.079, 5.795, 23.707], [-0.213, 9.591, 23.736], [-5.387, 11.176, 23.63], [-6.234, 8.456, 23.742], [-7.139, 5.168, 23.591], [1.762, 7.308, 23.688], [0.931, 4.038, 23.641], [0.108, 1.341, 23.752], [-1.17, 6.589, 23.843], [-2.084, 3.435, 23.604], [-1.647, 8.377, 24.893], [-2.291, 5.179, 24.952], [-3.212, 2.334, 25.148], [-3.864, 10.907, 25.085], [-4.557, 7.624, 24.756], [-5.548, 4.837, 24.995], [3.459, 6.516, 24.887], [-6.743, 10.264, 25.085], [-7.513, 7.019, 24.801], [0.648, 5.858, 24.925], [-0.389, 3.148, 25.052], [-5.031, 9.367, 26.141], [-5.895, 6.716, 26.202], [-2.157, 10.041, 26.066], [2.254, 5.495, 26.433], [-7.963, 8.806, 26.237], [-8.811, 6.158, 26.34], [-0.004, 7.664, 26.173], [-0.666, 4.934, 26.394], [-1.41, 1.717, 26.281], [-2.975, 7.051, 26.09], [-3.792, 4.193, 26.078]]}}], "notes_on_the_results": {"notes": ["at this strain the contact's ideal crystal is unstable, and distorts in the cell as it does in the bulk; the interface energy is rough, since a thin film needn't distort just as that bulk does, and each 0.03 eV an atom between them is worth about 0.3 J/m², or 32% of a typical 1 J/m²", "at electron barriers under 0.12 eV the Fermi level is inside r²SCAN's own conduction band, whose electrons may hold the barrier up", "the search could add or remove atoms at the chemical potentials given, as if from a reservoir, and the interface energy includes what that gained; had the two crystals been their only source, with pure elements left over, the same cells would give 1.24 J/m², or less if those elements reacted in turn", "the calculated gap is 0.2 to 0.4 eV narrower than the measured one"]}, "run_times": ["structure search with the learned potential PET-MAD, 5 runs (105 to 201 atoms): 515 to 1,335 s each on 16 vCPUs (AMD EPYC, Intel Xeon).", "r²SCAN relaxation in our DFT code (194 atoms): 1,982 s on 16 vCPUs (AMD EPYC).", "r²SCAN single point in our DFT code (194 atoms): 770 s on 60 vCPUs (Intel Xeon).", "r²SCAN relaxation in our DFT code (201 atoms): 2,335 s on 60 vCPUs (Intel Xeon).", "r²SCAN single point in our DFT code (201 atoms): 285 s on 60 vCPUs (Intel Xeon).", "r²SCAN single points of the bulk references in our DFT code (2 atoms): 4 s on 16 vCPUs (AMD EPYC).", "relaxation of the strained bulk contact with the learned potential PET-MAD, 2 runs (2 atoms): 15 to 19 s each on 4 vCPUs (Intel Xeon).", "relaxations of a shaken bulk supercell with the learned potential PET-MAD, 2 runs (88 atoms): 50 to 84 s each on 16 vCPUs (Intel Xeon).", "r²SCAN relaxation of a bulk supercell of the contact in our DFT code, 2 runs (88 atoms): 687 to 792 s each on 16 vCPUs (Intel Xeon).", "r²SCAN single point of a bulk supercell of the contact in our DFT code, 4 runs (88 atoms): 37 to 203 s each on 16 vCPUs (AMD EPYC, Intel Xeon)."]}